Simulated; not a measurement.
{"formula": "Sr2ZnBi2", "space_group": "Cmc2_1", "property": "effective masses", "method": {"name": "r²SCAN+rVV10 without spin–orbit coupling or phonons, as the bare bands' conductivity masses, averaged over each edge's carriers at 300 K", "program": "The DFT code and BoltzTraP2 26.3.1", "known_error": "In our tests on two lead chalcogenides, of whose gaps spin–orbit coupling takes much, masses without it were about four times the measured ones or more."}, "notes": ["A carrier's mass is the harmonic mean over directions.", "The distance to the next band is the least at one k-point, among the states within 0.1 eV of the edge.", "A density-of-states mass gives the effective density of states at 300 K, and can lie under the conductivity mass where a band isn't parabolic.", "The remaining notes are on the crystal's structure and ground state.", "Without spin–orbit coupling, the gap in r²SCAN+rVV10 of a compound of Pb, Bi or Po can be far wider than the real one, as it is in PbTe and Bi₂Te₃.", "With spin–orbit coupling a gap in r²SCAN+rVV10 is usually too narrow, so it needn't be nearer the real one than the gap without."], "caution": "Some of these results are doubtful; see the notes after them.", "values": {"electron_mass_mₑ": 0.08, "electron_masses_by_direction_mₑ": {"along b": 0.073, "along c": 0.077, "along a": 0.092}, "electron_density_of_states_mass_mₑ": 0.068, "effective_density_of_conduction_states_at_300_K_per_cm3": 4.4e+17, "conduction_bottom_at": "Γ", "distance_to_the_next_conduction_band_eV": 0.64, "hole_mass_mₑ": 0.44, "hole_masses_by_direction_mₑ": {"along a": 0.31, "along b": 0.55, "along c": 0.56}, "hole_density_of_states_mass_mₑ": 0.62, "effective_density_of_valence_states_at_300_K_per_cm3": 1.2e+19, "valence_top_at": "Γ", "distance_to_the_next_valence_band_eV": 0.0}, "structure": {"cell": {"a": 4.759, "b": 17.788, "c": 7.866}, "sites": [["Sr", "4a", 0, 0.0222, 0], ["Sr", "4a", 0, 0.207, 0.3147], ["Zn", "4a", 0, 0.4122, 0.1533], ["Bi", "4a", 0, 0.1652, 0.7371], ["Bi", "4a", 0, 0.4312, 0.7837]], "relaxed_in": "r²SCAN+rVV10", "starting_structure": "a calculated one from the Open Quantum Materials Database"}, "ground_state": {"method": "r²SCAN+rVV10", "program": "dft", "energy_above_hull_meV_per_atom": 20, "magnetic_order": "none"}, "notes_on_the_results": {"notes": ["Spin–orbit coupling, which is left out, takes much of HSE06's gap, so the real masses may be far from these, and even several times lighter.", "With spin–orbit coupling HSE06 leaves little or no gap, so the real crystal may be a semimetal without these band edges.", "The remaining notes are on the crystal's structure and ground state.", "The crystal lies 20 meV per atom above another structure of this formula, one built by analogy with a form of Ba₂ZnBi₂, in space group Ibam."]}, "run_times": {"this_property": ["r²SCAN+rVV10 single point with band energies, 6 runs (10 atoms, 80 k-points): from 14 s (bands at 40 k-points) to 35 s (bands at 320 k-points) on 16 vCPUs (AMD EPYC), summing to 2.4 min.", "BoltzTraP2, band interpolation and Boltzmann transport (10 atoms, 5 bands, 421 irreducible k-points): 10 s on 4 vCPUs (AMD EPYC).", "Together these used 38 vCPU-minutes."]}}